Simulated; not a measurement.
{"formula": "C6H4O2NBr", "space_group": "P-1", "property": "refractive index and optical absorption", "method": {"name": "r²SCAN+rVV10 by independent particles, moved to HSE06's gap, without excitons, local fields, phonons or spin–orbit coupling", "program": "dft", "known_error": "In our tests on three crystals of molecules or rare-gas atoms the refractive index was 6 to 9% too high, partly because their relaxed cells are denser than the measured ones."}, "notes": ["Local fields, which are strong in a molecule or a molecular ion, would lower the index most along its bonds, and can halve the birefringence, though they hardly changed a carbonate's.", "The onsets rest on HSE06's gap, which is too narrow in such crystals, and leave out excitons, which lower a real edge and so take back much of that error, or reverse it. In our two tests, that gap lay 0.3 and 0.4 eV above the measured edge of absorption.", "Coordinates of k are in the reciprocal axes of the conventional cell.", "The remaining notes are on the crystal's structure and ground state.", "In a crystal of molecules, the gap in r²SCAN+rVV10 was typically 35 to 45% narrower than by G₀W₀ in our tests."], "structure": {"cell": {"a": 6.24, "b": 7.248, "c": 7.65, "alpha": 66.01, "beta": 88.19, "gamma": 89.33}, "sites": [["C", "2i", 0.0543, 0.173, 0.2046], ["C", "2i", 0.0901, 0.6792, 0.1712], ["C", "2i", 0.1149, 0.2423, 0.8739], ["C", "2i", 0.1515, 0.7488, 0.8396], ["C", "2i", 0.1896, 0.1686, 0.0592], ["C", "2i", 0.2244, 0.674, 0.0259], ["H", "2i", 0.1092, 0.1174, 0.3497], ["H", "2i", 0.1425, 0.6229, 0.317], ["H", "2i", 0.349, 0.1056, 0.0898], ["H", "2i", 0.3844, 0.6129, 0.0581], ["O", "2i", 0.1826, 0.2877, 0.561], ["O", "2i", 0.4418, 0.181, 0.7588], ["N", "2i", 0.2555, 0.2365, 0.7211], ["Br", "2i", 0.3398, 0.7488, 0.6409]], "relaxed_in": "r²SCAN+rVV10", "starting_structure": "a measured one from the Crystallography Open Database"}, "values": {"refractive_index_at_long_wavelengths": 1.9, "electronic_permittivity": 3.6, "refractive_index_at_589_nm": 1.99, "refractive_index_at_589_nm_by_polarisation": {"at 21° from b": 1.55, "at 42° from a": 2.0, "at 38° from c": 2.34}, "birefringence_at_long_wavelengths": 0.643, "birefringence_at_589_nm": 0.794, "abbe_number": 11, "onset_of_direct_absorption_at_1_per_μm_eV": 3.42, "onset_above_band_gap_eV": 0.1, "onset_of_direct_absorption_at_10_per_μm_eV": 3.47, "direct_absorption_at_589_nm_per_μm": 0, "efficiency_of_an_ideal_solar_cell_0.5_μm_thick_by_direct_absorption_percent": 1.6}, "ground_state": {"method": "r²SCAN+rVV10", "program": "dft", "energy_above_hull_meV_per_atom": 504, "magnetic_order": "none"}, "notes_on_the_results": {"notes": ["Every transition is moved up by 0.81 eV, which makes the least direct gap 3.42 eV, as in HSE06. The band gap in HSE06 is 3.32 eV, and without phonons nothing is absorbed between the two.", "The transition across r²SCAN+rVV10's least direct gap, at a point near k = (0.28, 0.33, 0.47), is weak: its Kane energy 2|p|²/m is 0.41 eV, as a mean over polarisations. The first transition at that point whose mean Kane energy is 1 eV or more lies 1.88 eV higher. But absorption is strong just above that gap, so the transition across the least direct gap doesn't describe the edge.", "Some polarisation reaches 1 per μm at 3.42 eV, and at 3.72 eV all of them do, a spread of 0.30 eV. The first polarisation lies at 43° from c and the last at 45° from b, 82° apart.", "Up to 10 eV, the mean ε₂, smoothed by 0.1 eV, has peaks of 5.8 at 3.9 eV, 3.9 at 5.5 eV, 3.1 at 6.1 eV and 1.8 at 8.0 eV.", "The remaining notes are on the crystal's structure and ground state.", "Another structure of this formula, a measured one (COD 8105170) in space group P2_1/c, made of separate C₆H₄O₂NBr molecules whose atoms are bonded differently, lies 230 meV per atom below the crystal."]}, "run_times": {"this_property": ["HSE06 single point with band energies (28 atoms, 36 k-points, bands at 8 k-points): 22 s on 16 vCPUs (AMD EPYC).", "r²SCAN+rVV10 single point with independent-particle optics (28 atoms, 60 k-points, 126 bands, k·p interpolation between the k-points): 22 s on 16 vCPUs (AMD EPYC).", "r²SCAN+rVV10 single point with independent-particle optics (28 atoms, 60 k-points, 1 k-point for the optics, 42 empty bands): 18 s on 16 vCPUs (AMD EPYC).", "Together these used 17 vCPU-minutes."]}}